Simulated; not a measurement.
{"formula": "CaBiF5", "space_group": "P2_1/c", "property": "relaxed structure and formation energy", "method": {"name": "r²SCAN", "program": "dft", "known_error": "On oxides and halides in our tests, it missed measured formation enthalpies by 0.07 eV per atom and volumes by 1% on average. Its competing phases and elements may have used any of our builds. Put on one zero, their energies agreed within 0.13 meV per atom in nine of ten, but about one magnetic run in fifty ended in another state."}, "notes": ["The values with spin–orbit coupling rest on a further run, with no atom moved. All the others leave it out. In our tests on four compounds of Pb, formation energies lay 0.12 eV per atom below measured enthalpies on average without the coupling, and 0.03 below with it.", "The hull is built from a list of measured and predicted phases of these elements, in the same method. Most of those were relaxed by a learned potential and then loosely by DFT, which in a few left the potential's cell as it was.", "Without spin–orbit coupling, which lowers free atoms of Tl, Pb, Bi and Po, the cohesive energy is too high.", "A label such as F1 counts that element's sites, in the structure's order.", "The formation energy is relative to fcc Ca, rhombohedral Bi and F₂ molecules.", "Without spin–orbit coupling, the gap in r²SCAN of a compound of Pb, Bi or Po can be far wider than the real one, as it is in PbTe and Bi₂Te₃.", "With spin–orbit coupling a gap in r²SCAN is usually too narrow, so it needn't be nearer the real one than the gap without."], "structure": {"cell": {"a": 4.615, "b": 11.413, "c": 7.622, "beta": 91.79}, "sites": [["Ca", "4e", 0.0492, 0.0154, 0.2505], ["Bi", "4e", 0.4474, 0.2459, 0.0343], ["F", "4e", 0.1479, 0.2273, 0.2451], ["F", "4e", 0.1613, 0.0929, 0.525], ["F", "4e", 0.155, 0.094, 0.9789], ["F", "4e", 0.3659, 0.6367, 0.7469], ["F", "4e", 0.3931, 0.6061, 0.2711]], "relaxed_in": "r²SCAN", "before_relaxation": {"source": "a calculated one from the Alexandria database", "space_group": "P2_1/c", "cell": {"a": 5.051, "b": 11.242, "c": 7.539, "beta": 92.16}, "sites": [["Ca", "4e", 0.0267, 0.0143, 0.25], ["Bi", "4e", 0.4531, 0.2488, 0.0281], ["F", "4e", 0.1774, 0.2298, 0.248], ["F", "4e", 0.1899, 0.0842, 0.5234], ["F", "4e", 0.1935, 0.0833, 0.9846], ["F", "4e", 0.3462, 0.632, 0.7529], ["F", "4e", 0.3533, 0.6247, 0.2607]]}}, "values": {"formation_energy_eV_per_atom": -3.273, "energy_above_hull_meV_per_atom": 39, "cohesive_energy_eV_per_atom": 4.52, "band_gap_eV": 5.09, "gap_is_direct": false, "least_direct_gap_eV": 5.22, "density_g_per_cm3": 5.69, "volume_Å3_per_atom": 14.33, "magnetic_order": "none", "formation_energy_with_spin_orbit_eV_per_atom": -3.19, "band_gap_with_spin_orbit_eV": 4.52, "least_direct_gap_with_spin_orbit_eV": 4.65, "dimensions_of_bonding": 3, "is_polar": false, "nearest_neighbours_Å": {"Bi–F": 2.16, "Ca–F": 2.27}, "neighbours": {"Ca": "8 F (7 at 2.27 to 2.46 and 1 at 2.78 Å) [distorted CaF₈ triangular dodecahedron]", "Bi": "7 F (5 at 2.16 to 2.29 and 2 at 2.58 to 2.65 Å) [1 more F at 2.99 Å]", "F1 and F4": "2 Bi (1 at 2.16 to 2.29 and 1 at 2.58 to 2.65 Å) and 1 Ca at 2.27 to 2.46 Å", "F2 and F3": "1 Bi at 2.23 to 2.26 Å and 2 Ca at 2.32 to 2.35 Å", "F5": "1 Bi at 2.28 Å and 2 Ca at 2.29 and 2.78 Å"}, "shortest_distances_of_other_pairs_Å": {"Ca–Bi": 3.63, "Bi–Bi": 3.81, "Ca–Ca": 3.85}, "lowest_mixture_of_other_formulas": [{"formula": "BiF3", "space_group": "Pnma", "share_of_atoms": 0.571, "formation_energy_eV_per_atom": -2.612, "structure_is_from": "the Materials Project"}, {"formula": "CaF2", "space_group": "Fm-3m", "share_of_atoms": 0.429, "formation_energy_eV_per_atom": -4.245, "structure_is_from": "the Materials Project"}], "energy_above_that_mixture_meV_per_atom": 39}, "notes_on_the_results": {"notes": ["DFT reaches this structure both by itself and after a learned potential has taken the relaxation's first steps. No distortion of lower symmetry was looked for, except any that an order of spins or orbitals brings, so the crystal may be unstable against one.", "Through its 8 F, Ca shares a face with 1 Bi, edges with 2 Ca and 1 Bi, and corners with 2 Ca and 5 Bi. Through its 7 F, Bi shares a face with 1 Ca, edges with 1 Ca and 2 Bi, and corners with 5 Ca.", "Another structure of this formula, one from the Materials Project in space group P2_1/c too, lies 1 meV per atom below the crystal, which counts as a tie, and its volume is about 3% larger.", "No moments survive from a start with parallel spins.", "The band gap is indirect, from Γ to the zone-boundary point k = (0.5, 0, 0). The least direct gap lies at the zone-boundary point k = (0.5, 0, 0). Here k is in the reciprocal axes of the conventional cell."]}, "run_times": {"relaxation_and_ground_state": ["The learned potential PET-MAD, first guess at the structure, which DFT may not use (28 atoms): 19 s on 4 vCPUs (AMD EPYC).", "r²SCAN single point, 3 runs (28 atoms): from 11 s (24 k-points, spin-polarised) to 15 s (108 k-points) on 16 vCPUs (AMD EPYC), summing to 38 s.", "r²SCAN single point (28 atoms, 16 k-points): 16 s on 4 vCPUs (AMD EPYC).", "r²SCAN relaxation, 4 runs (28 atoms): from 8 s (24 k-points, 2 steps) to 18 s (24 k-points, 9 steps) on 16 vCPUs (AMD EPYC), summing to 55 s.", "r²SCAN single point with band energies (28 atoms, 24 k-points, bands at 87 k-points): 18 s on 16 vCPUs (AMD EPYC).", "r²SCAN single point with band energies (28 atoms, 24 k-points, bands at 10 k-points): 25 s on 4 vCPUs (AMD EPYC).", "r²SCAN+SOC single point with band energies, 2 runs (28 atoms, 16 k-points): 24 s (bands at 13 k-points) and 27 s (with a search for the band edges over many further k-points) on 16 vCPUs (AMD EPYC).", "Together these used 47 vCPU-minutes."]}}